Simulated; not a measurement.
{"formula": "Ag6SbAsS6", "space_group": "R3", "property": "electric field gradients and quadrupole couplings", "method": {"name": "r²SCAN", "program": "dft", "known_error": "In our tests on 74 crystals, 83 quadrupole couplings of various elements lay typically 10% from the measured ones, and within 25% four times in five, though small ones can be far off."}, "notes": ["The gradients are for atoms at rest. Vzz is the tensor's principal value of largest size. A coupling is the size of eQVzz/h, for the isotope's tabulated quadrupole moment Q (Stone, IAEA, INDC(NDS)-0833, 2021). A site's number counts its element's sites in the structure's order.", "Spin–orbit coupling is left out, which can move the gradients at and beside Sb. In our tests it moved some heavy elements' by next to nothing, and Bi's in Bi₂Se₃ by over half.", "The remaining notes are on the crystal's structure and ground state.", "r²SCAN puts Cu's and Ag's filled d levels too high, so such a compound's gap is typically 0.6 to 1.1 eV too narrow, and can close."], "values": {"sites": {"Ag1": {"Vzz_1e21_V_per_m2": -14.6, "asymmetry": 0.68}, "Ag2": {"Vzz_1e21_V_per_m2": -14.9, "asymmetry": 0.67}, "Sb": {"Vzz_1e21_V_per_m2": -23.0, "asymmetry": 0.0, "isotope": "121Sb", "quadrupole_coupling_size_MHz": 301, "highest_NQR_line_MHz": 90.4}, "As": {"Vzz_1e21_V_per_m2": -17.2, "asymmetry": 0.0, "Vzz_axis": "along c", "isotope": "75As", "quadrupole_coupling_size_MHz": 130, "highest_NQR_line_MHz": 64.8}, "S1": {"Vzz_1e21_V_per_m2": 12.4, "asymmetry": 0.07, "isotope": "33S", "quadrupole_coupling_size_MHz": 20.8, "highest_NQR_line_MHz": 10.4}, "S2": {"Vzz_1e21_V_per_m2": 9.66, "asymmetry": 0.08, "isotope": "33S", "quadrupole_coupling_size_MHz": 16.2, "highest_NQR_line_MHz": 8.12}}}, "structure": {"cell": {"a": 10.862, "c": 9.166}, "sites": [["Ag", "9b", 0.027, 0.6111, 0], ["Ag", "9b", 0.0453, 0.4046, 0.4709], ["Sb", "3a", 0, 0, 0.1154], ["As", "3a", 0, 0, 0.6011], ["S", "9b", 0.2137, 0.1028, 0.4823], ["S", "9b", 0.2098, 0.7704, 0.648]], "relaxed_in": "r²SCAN", "starting_structure": "a calculated one from the Materials Project"}, "ground_state": {"method": "r²SCAN", "program": "dft", "energy_above_hull_meV_per_atom": 7, "magnetic_order": "none"}, "notes_on_the_results": {"notes": ["By Löwdin's projections, As's p orbital along the axis of Vzz holds 1.14 electrons, and the two across it 0.83 each on average. These counts move charge from anions to cations, so they compare only between sites with like neighbours, and to about 0.03 electron. In our tests such counts followed large changes of a gradient, but not always those of about 10%."]}, "run_times": {"this_property": ["r²SCAN single point with electric field gradients (14 atoms, 144 k-points): 29 s on 4 vCPUs (AMD EPYC).", "r²SCAN single point (14 atoms, 144 k-points): 46 s on 4 vCPUs (AMD EPYC).", "Together these used 5.0 vCPU-minutes."]}}